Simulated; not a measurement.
{"formula": "Y2MnAl3", "space_group": "P6_3/mmc", "property": "plasma frequency and Fermi velocity", "method": {"name": "r²SCAN", "program": "The DFT code and BoltzTraP2 26.3.1", "known_error": "In our tests on 28 metals, its plasma frequencies missed the measured ones by 13% in the median and were mostly too high, most of all in the magnets Fe and FeSn, at 1.7 and 2.6 times the measured."}, "notes": ["BoltzTraP2 interpolated the bands from 1188 irreducible k-points. The sums over the Fermi surface are at 300 K, without spin–orbit coupling. The plasma frequency is Drude's, unscreened. All electrons are taken to have one mean free path λ, which isn't calculated. Correlations that make electrons heavier are left out.", "These are the figures of the magnetic order that is given, and can change much with that order.", "The remaining notes are on the crystal's structure and ground state.", "r²SCAN can give a metal moments that are too large, or that the real one lacks, and can choose the wrong order."], "values": {"plasma_frequency_eV": 3.06, "rms_fermi_velocity_1e5_m_per_s": 3.4, "resistivity_times_mean_free_path_1e-16_ohm_m2": 19.8, "lowest_plasma_frequency_eV": 2.77, "highest_plasma_frequency_eV": 3.57, "resistivity_times_mean_free_path_along_best_axis_1e-16_ohm_m2": 15.8, "resistivity_times_mean_free_path_along_worst_axis_1e-16_ohm_m2": 22.6, "spin_polarisation_of_current_percent": 33}, "structure": {"cell": {"a": 5.611, "c": 8.861}, "sites": [["Y", "4f", "1/3", "2/3", 0.061], ["Mn", "2a", 0, 0, 0], ["Al", "6h", 0.8323, 0.6646, 0.25]], "relaxed_in": "r²SCAN", "starting_structure": "a calculated one from the Alexandria database"}, "ground_state": {"method": "r²SCAN", "program": "dft", "energy_above_hull_meV_per_atom": 0, "magnetic_order": "ferromagnetic"}, "notes_on_the_results": {"notes": ["The plasma frequency is 2.77 eV in the ab plane and 3.57 along c, with a root mean square of 3.06.", "The resistivity times λ is 22.6 × 10⁻¹⁶ Ω m² in the ab plane and 15.8 along c, with a harmonic mean of 19.8.", "The mean plasma frequency is 2.49 eV for the majority spin and 1.77 eV for the minority spin, which add in squares. In these sums the two spins have 0.35 and 0.27 states per eV and atom, with root-mean-square velocities of 3.68 and 2.99 × 10⁵ m/s. With one relaxation time, the current's spin polarisation is 33%, in favour of the majority spin."]}, "run_times": {"this_property": ["r²SCAN single point with band energies, 10 runs (12 atoms, 600 k-points, spin-polarised): from 14 s (bands at 48 k-points) to 31 s (bands at 320 k-points) on 16 vCPUs (AMD EPYC), summing to 3.9 min.", "BoltzTraP2, band interpolation and Boltzmann transport, 5 runs (12 atoms, 14 bands): from 4 s (198 irreducible k-points) to 15 s (1,188 irreducible k-points) on 4 vCPUs (AMD EPYC), summing to 35 s.", "Together these used 65 vCPU-minutes."]}}